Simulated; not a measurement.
{"formula": "InGaO3", "space_group": "P6_3/mmc", "property": "the gap and the moments in a hybrid functional", "method": {"name": "a hybrid functional, starting from the crystal as relaxed in r²SCAN", "program": "dft", "settings": {"hybrid": "r2SCAN0"}, "run_in": "r²SCAN0", "as_run": ["The DFT code calculated the crystal as relaxed in r²SCAN, with no atom moved, in r²SCAN0, which has 25% exact exchange at every range, with the rest of exchange and correlation from r²SCAN."], "in_general": "Bands and any moments are made self-consistent in the hybrid from the ground state's magnetic order, with atoms held and without spin–orbit coupling. The less a crystal screens, the more exact exchange it needs. In our tests against 125 nonmagnetic solids' measured gaps, HSE06 was mostly nearer where PBE0 gave under 5 eV, which averaged 0.5 too wide. PBE0 was nearer above. Beyond 6.5 eV both fell short. The DFT code gives the levels and the moments, and our own scripts find the band edges among them."}, "notes": ["The DFT code calculated the crystal as relaxed in r²SCAN, with no atom moved, in r²SCAN0, which has 25% exact exchange at every range, with the rest of exchange and correlation from r²SCAN."], "values": {"band_gap_by_r²SCAN0_in_eV": 4.39}, "structure": {"cell": {"a": 3.321, "c": 12.045}, "sites": [["In", "2a", 0, 0, 0], ["Ga", "2c", "1/3", "2/3", 0.25], ["O", "2b", 0, 0, 0.25], ["O", "4f", "1/3", "2/3", 0.0875]], "relaxed_in": "r²SCAN", "starting_structure": "a measured one from the Crystallography Open Database"}, "notes_on_the_results": {"notes": ["Band gap (r²SCAN0): 4.39 eV, indirect, from a point near k = (0.25, 0, 0) to Γ. The least direct gap is 4.61 eV, at Γ. r²SCAN's own gap is 2.22 eV, and its least direct gap is 2.46 eV. Here k is in the reciprocal axes of the conventional cell."]}, "run_times": {"this_calculation": ["r²SCAN0 single point with band energies (10 atoms, 98 k-points, bands at 5 k-points): 12 s on 16 vCPUs (AMD EPYC)."]}}